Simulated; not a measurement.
{"formula": "Rb2LiCaI5", "space_group": "Cmc2_1", "property": "Bader charges", "method": {"name": "r²SCAN+rVV10, with Bader's analysis of the density", "program": "our DFT code", "known_error": "In our tests on over 100 crystals, our DFT code's and VASP's mean charges of an element differed by 0.01 e in the median, and by about 0.3 e at most, in perchlorates, where our DFT code's match a calculation with all the electrons."}, "notes": ["Sites are numbered by element in the order of the structure's list, and are given only where an element's atoms differ by 0.05 e or more.", "A Bader charge is not an oxidation state: in a salt it's usually smaller, and in an alloy it also counts how the atoms share the space.", "Our own script averages the atoms' charges, and gives any maximum of the density on a bond between two like atoms of a non-metal or metalloid to those atoms.", "The values leave out spin–orbit coupling.", "The remaining notes are on the crystal's structure and ground state.", "The gap of a halide in r²SCAN+rVV10 is typically 25 to 35% too narrow, by our tests.", "With spin–orbit coupling a gap in r²SCAN+rVV10 is usually too narrow, so it needn't be nearer the real one than the gap without."], "values": {"mean_charges_e": {"Rb": 0.83, "Li": 0.89, "Ca": 1.53, "I": -0.82}, "charges_of_unlike_sites_e": {"I1": -0.84, "I2": -0.79, "I3": -0.82, "I4": -0.79, "I5": -0.83}, "mean_basin_volumes_Å3": {"Rb": 29.5, "Li": 4.2, "Ca": 14.8, "I": 56.2}}, "structure": {"cell": {"a": 4.706, "b": 20.633, "c": 14.789}, "sites": [["Rb", "4a", 0, 0.111, 0], ["Rb", "4a", 0, 0.1271, 0.3668], ["Li", "4a", 0, 0.4445, 0.2508], ["Ca", "4a", 0, 0.2031, 0.6664], ["I", "4a", 0, 0.0518, 0.6529], ["I", "4a", 0, 0.2906, 0.0239], ["I", "4a", 0, 0.3088, 0.3118], ["I", "4a", 0, 0.3516, 0.6808], ["I", "4a", 0, 0.5024, 0.4119]], "relaxed_in": "r²SCAN+rVV10", "starting_structure": "a calculated one from the Alexandria database"}, "ground_state": {"method": "r²SCAN+rVV10", "program": "our DFT code", "energy_above_hull_meV_per_atom": 4, "magnetic_order": "none"}, "run_times": {"this_property": ["Our DFT code, r²SCAN+rVV10 single point with Bader charges (18 atoms, 81 k-points): 57 s on 16 vCPUs (Intel Xeon)."]}}